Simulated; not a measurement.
{"formula": "TiZn", "space_group": "P4/mmm", "property": "magnetic moments under pressure", "method": {"name": "r²SCAN, from cells of slightly less and more volume with the shape and atoms relaxed, at 0 K", "program": "dft", "known_error": "In our tests of r²SCAN on three strongly magnetic metals, the net moment's fall with pressure was within 12% of the measured one in two of them, but three times too small in YFe₂, and in 29 crystals whose d ln m/d ln V was 1 or more, another meta-GGA found no magnetic order in half, and typically differed by a factor of two in the rest."}, "notes": ["The remaining notes are on the crystal's structure and ground state.", "r²SCAN can give a metal moments that are too large, or that the real one lacks, and can choose the wrong order."], "values": {"log_moment_slope_with_log_volume": 0.88, "hydrostatic_bulk_modulus_GPa": 115}, "structure": {"cell": {"a": 2.822, "c": 3.858}, "sites": [["Ti", "1a", 0, 0, 0], ["Zn", "1d", 0.5, 0.5, 0.5]], "relaxed_in": "r²SCAN", "starting_structure": "a calculated one from the Open Quantum Materials Database"}, "ground_state": {"method": "r²SCAN", "program": "dft", "energy_above_hull_meV_per_atom": 0, "magnetic_order": "antiferromagnetic"}, "notes_on_the_results": {"notes": ["With 2% less and more volume (steps of 0.02 in ln V), and the shape and atoms relaxed, in the same magnetic order, the pressure changes by +2.40 and −2.20 GPa, which is a bulk modulus of 115 GPa. Each 1% of volume changes a by 0.35% and c by 0.30%.", "The integral of the spin density's size, which is 0.49 μB per atom, changes by −1.74% when squeezed and by +1.78% when stretched, so d ln m/d ln V is 0.88."]}, "run_times": {"this_property": ["r²SCAN relaxation in a fixed cell, 5 runs (4 atoms, 3,468 k-points, spin-polarised, 1 step): 9 to 10 s each on 16 vCPUs (AMD EPYC), summing to 48 s."]}}